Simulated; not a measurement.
{"formula": "Co3Fe(PO4)4", "space_group": "Pm", "property": "relaxed structure and formation energy", "method": {"name": "r²SCAN+U (U = 2.3 eV on Co and 2.5 eV on Fe)", "program": "dft", "known_error": "On oxides and halides with a U in our tests, it missed measured formation enthalpies by 0.03 eV per atom and volumes by 1% on average. Its competing phases and elements may have used any of our builds. Put on one zero, their energies agreed within 0.13 meV per atom in nine of ten, but about one magnetic run in fifty ended in another state."}, "notes": ["The hull is built from a list of measured and predicted phases of these elements, in the same method. Most of those were relaxed by a learned potential and then loosely by DFT, which in a few left the potential's cell as it was.", "The energies of the metals with a U, and of O₂, F₂ and Cl₂, each have a shift that is fitted to measured formation enthalpies.", "A label such as Co1 counts that element's sites, in the structure's order.", "The formation energy is relative to Co's fitted energy, Fe's fitted energy, black P (measured enthalpies usually start from red P or else from white P, which lies higher) and O₂'s fitted energy.", "In our tests on oxides, the gap in r²SCAN with a U missed measured ones by 0.5 eV on average, and was about as often too wide as too narrow.", "r²SCAN+U can choose the wrong magnetic order, or give one to a crystal that really has none."], "caution": "Some of these results are doubtful; see the notes after them.", "structure": {"cell": {"a": 4.801, "b": 5.819, "c": 9.661, "beta": 90.58}, "sites": [["Co", "1a", 0, 0, 0], ["Co", "1a", 0.403, 0, 0.503], ["Co", "1b", 0.4965, 0.5, 0.9616], ["Fe", "1b", 0.8954, 0.5, 0.4597], ["P", "1a", 0.5581, 0, 0.8251], ["P", "1a", 0.8469, 0, 0.3236], ["P", "1b", 0.0639, 0.5, 0.1368], ["P", "1b", 0.3376, 0.5, 0.6406], ["O", "1a", 0.1598, 0, 0.353], ["O", "1a", 0.2457, 0, 0.8523], ["O", "1a", 0.5996, 0, 0.668], ["O", "1a", 0.8007, 0, 0.1673], ["O", "1b", 0.1105, 0.5, 0.2921], ["O", "1b", 0.2898, 0.5, 0.7969], ["O", "1b", 0.6467, 0.5, 0.6132], ["O", "1b", 0.7503, 0.5, 0.1073], ["O", "2c", 0.2129, 0.2933, 0.0666], ["O", "2c", 0.1849, 0.2945, 0.5693], ["O", "2c", 0.7108, 0.2063, 0.8935], ["O", "2c", 0.6979, 0.2059, 0.3947]], "relaxed_in": "r²SCAN+U (U = 2.3 eV on Co and 2.5 eV on Fe)", "before_relaxation": {"source": "a calculated one from the Materials Project", "space_group": "Pm", "cell": {"a": 4.839, "b": 5.907, "c": 9.825, "beta": 90.44}, "sites": [["Co", "1a", 0, 0, 0], ["Co", "1a", 0.399, 0, 0.5152], ["Co", "1b", 0.5017, 0.5, 0.9596], ["Fe", "1b", 0.9263, 0.5, 0.4529], ["P", "1a", 0.559, 0, 0.8259], ["P", "1a", 0.8791, 0, 0.3296], ["P", "1b", 0.0654, 0.5, 0.1301], ["P", "1b", 0.3892, 0.5, 0.6363], ["O", "1a", 0.196, 0, 0.35], ["O", "1a", 0.244, 0, 0.8487], ["O", "1a", 0.6228, 0, 0.6725], ["O", "1a", 0.8277, 0, 0.174], ["O", "1b", 0.1224, 0.5, 0.2829], ["O", "1b", 0.3153, 0.5, 0.7877], ["O", "1b", 0.6986, 0.5, 0.6147], ["O", "1b", 0.7483, 0.5, 0.106], ["O", "2c", 0.2104, 0.2958, 0.0583], ["O", "2c", 0.2365, 0.2977, 0.56], ["O", "2c", 0.7093, 0.2039, 0.897], ["O", "2c", 0.7335, 0.2055, 0.3996]]}}, "values": {"formation_energy_eV_per_atom": -1.974, "energy_above_hull_meV_per_atom": 44, "band_gap_eV": 1.54, "gap_is_direct": false, "least_direct_gap_eV": 1.56, "density_g_per_cm3": 3.77, "volume_Å3_per_atom": 11.25, "magnetic_order": "ferrimagnetic", "kind_of_order_is_decided_in_this_method": false, "net_moment_μB_per_formula_unit": 1.0, "dimensions_of_bonding": 3, "is_polar": true, "nearest_neighbours_Å": {"P–O": 1.51, "Co–O": 1.84, "Fe–O": 1.91}, "neighbours": {"Co1 and Co3": "6 O at 1.85 to 2.10 Å [CoO₆ octahedron, uneven bonds, angles 70 to 110°]", "Co2": "6 O (2 at 1.84 to 1.85 and 4 at 2.11 to 2.14 Å, the nearest two 172° apart) [CoO₆ octahedron, uneven bonds, angles 68 to 109°]", "Fe": "6 O at 1.91 to 2.11 Å [FeO₆ octahedron, uneven bonds, angles 69 to 113°]", "P1, P2, P3 and P4": "4 O at 1.51 to 1.56 Å", "O1, O2, O3, O4, O6 and O8": "1 P at 1.52 to 1.53 Å and 1 Co at 1.84 to 1.89 Å (P–O–Co 139 to 142°)", "O5 and O7": "1 P at 1.51 Å and 1 Fe at 1.91 to 1.93 Å (P–O–Fe 139°)", "O9 and O11": "1 P at 1.55 to 1.56 Å and 2 Co at 2.09 to 2.10 Å", "O10 and O12": "1 P at 1.56 Å, 1 Fe at 2.05 to 2.11 Å and 1 Co at 2.11 to 2.14 Å"}, "shortest_distances_of_other_pairs_Å": {"Co–Fe": 3.77, "Co–Co": 3.78}, "lowest_mixture_of_other_formulas": [{"formula": "Co2P2O7", "space_group": "P2_1/c", "share_of_atoms": 0.458, "formation_energy_eV_per_atom": -2.133, "structure_is_from": "the Materials Project"}, {"formula": "Co3Fe4(PO4)6", "space_group": "P-1", "share_of_atoms": 0.385, "formation_energy_eV_per_atom": -2.156, "structure_is_from": "the Materials Project"}, {"formula": "CoP2O6", "space_group": "C2/c", "share_of_atoms": 0.094, "formation_energy_eV_per_atom": -2.231, "structure_is_from": "the Materials Project"}, {"formula": "O2", "share_of_atoms": 0.062}], "energy_above_that_mixture_meV_per_atom": 44}, "notes_on_the_results": {"notes": ["DFT reaches this structure both by itself and after a learned potential has taken the relaxation's first steps. No distortion of lower symmetry was looked for, except any that an order of spins or orbitals brings, so the crystal may be unstable against one.", "Through their 6 O, Co1 and Co3 each share an edge with 1 P, and corners with 4 Co (Co–O–Co 129 to 130°) and 4 P. Through its 6 O, Co2 shares an edge with 1 P, and corners with 4 Fe and 4 P. Through its 6 O, Fe shares an edge with 1 P, and corners with 4 Co and 4 P. Through its 4 O, each P shares edges with 0 to 1 Co and 0 to 1 Fe, and corners with 2 to 4 Co and 0 to 2 Fe.", "No other structure of this formula was found to lie lower.", "The magnetic order is undecided, since the lowest states are too close to rank with confidence.", "Occupations of the d shells' natural orbitals, out of 1 for each spin, with U = 2.3 eV on Co and 2.5 eV on Fe: Co1, majority 1.00 × 3, 0.99 × 2 and minority 1.00, 0.31, 0.19, 0.18, 0.17; Co2, majority 1.00 × 3, 0.99 × 2 and minority 1.00, 0.31, 0.20, 0.18, 0.17; Co3, majority 1.00 × 3, 0.99 × 2 and minority 1.00, 0.31, 0.19, 0.18 × 2; Fe, majority 1.00 × 2, 0.99 × 3 and minority 0.23, 0.21, 0.10 × 2, 0.08.", "The electrons with a U may settle in several states, and this is the lowest that a search found in this cell.", "The band gap is indirect, from a point near k = (0.36, 0, −0.04) to the zone-boundary point k = (0.5, 0.5, −0.5). Both edges of the gap belong to the majority spin. The least direct gap within one spin lies at the zone-boundary point k = (0.5, 0, 0). Here k is in the reciprocal axes of the conventional cell."]}, "run_times": {"relaxation_and_ground_state": ["The learned potential PET-OMat, first guess at the structure, which DFT may not use (24 atoms): 11 s on 4 vCPUs (Intel Xeon).", "r²SCAN+U single point, 44 runs: from 15 s (24 atoms, 24 k-points, spin-polarised, light settings) to 5.2 min (48 atoms, 84 k-points, spin-polarised) on 4 vCPUs, summing to 34 min.", "r²SCAN+U single point, 8 runs (spin-polarised): from 9 s to 40 s (both of those: 48 atoms, 12 k-points, light settings) on 16 vCPUs, summing to 2.9 min.", "r²SCAN+U search for the lowest filling of the orbitals, 3 runs (24 atoms, 12 k-points, spin-polarised, light settings): 57 s to 3.0 min each on 4 vCPUs, summing to 6.2 min.", "r²SCAN+U relaxation, 3 runs (24 atoms): from 4 s (168 k-points, 2 steps) to 7 s (36 k-points, spin-polarised, 8 steps) on one H100 GPU, summing to 18 s.", "r²SCAN+U relaxation, 3 runs (7 steps): from 30 s (24 atoms, 36 k-points, spin-polarised) to 36 s (48 atoms, 16 k-points, spin-polarised) on 16 vCPUs (AMD EPYC), summing to 1.7 min.", "r²SCAN+U single point with band energies (24 atoms, 168 k-points, bands at 97 k-points, spin-polarised): 5 s on one H100 GPU.", "r²SCAN+U single point with band energies (24 atoms, 168 k-points, bands at 61 k-points, spin-polarised): 61 s on 16 vCPUs (Intel Xeon).", "Together these used 4.2 vCPU-hours and 23 s of an H100."]}}